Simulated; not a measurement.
{"formula": "Sr4Cu2O7", "space_group": "P2_1/c", "property": "relaxed structure and formation energy", "method": {"name": "r²SCAN", "program": "dft", "known_error": "On oxides and halides in our tests, it missed measured formation enthalpies by 0.07 eV per atom and volumes by 1% on average. Its competing phases and elements may have used one too. Put on one zero, their energies agreed within 0.13 meV per atom in nine of ten, but about one magnetic run in fifty ended in another state."}, "notes": ["A learned potential took the relaxation's first steps, and DFT finished it. No distortion of lower symmetry was looked for, except any that an order of spins or orbitals brings, so the crystal may be unstable against one.", "The hull is built from a list of measured and predicted phases of these elements, in the same method. Most of those were relaxed by a learned potential and then loosely by DFT, which in a few left the potential's cell as it was.", "In our tests the cohesive energies of 22 transition metals missed by 0.4 eV per atom on average, and a compound carries its elements' errors in proportion.", "A label such as Sr1 counts that element's sites, in the structure's order.", "The formation energy is relative to fcc Sr (ferromagnetic in r²SCAN, unlike the real metal; the moments lower that metal by about 8 meV per Sr atom), fcc Cu and O₂ molecules.", "Our list of phases has no other structure of this formula, so none was compared.", "The relaxed crystal is itself among the listed phases, one from the Materials Project.", "In our tests on oxides and fluorides of Cu or Ag that is beyond divalent, the gap in r²SCAN was typically 45 to 65% narrower than HSE06's, which may itself be too wide."], "values": {"formation_energy_eV_per_atom": -2.198, "energy_above_hull_meV_per_atom": 0, "cohesive_energy_eV_per_atom": 4.88, "band_gap_eV": 1.09, "gap_is_direct": false, "least_direct_gap_eV": 1.22, "density_g_per_cm3": 5.45, "volume_Å3_per_atom": 13.83, "magnetic_order": "none", "dimensions_of_bonding": 3, "is_polar": false, "nearest_neighbours_Å": {"Cu–O": 1.79, "Sr–O": 2.47}, "neighbours": {"Sr1 and Sr2": "8 O at 2.47 to 2.75 Å", "Cu": "5 O (4 at 1.79 to 1.90 and 1 at 2.17 Å) [CuO₅ square pyramid]", "O1": "2 Cu at 1.88 Å (180° apart) and 4 Sr (2 at 2.58 and 2 at 2.60 Å)", "O2": "2 Cu at 1.79 and 2.17 Å (169° apart) and 4 Sr at 2.47 to 2.68 Å", "O3 and O4": "1 Cu at 1.90 Å and 5 Sr at 2.48 to 2.75 Å"}, "shortest_distances_of_other_pairs_Å": {"Sr–Cu": 3.17, "Sr–Sr": 3.54, "Cu–Cu": 3.66}, "lowest_mixture_of_other_formulas": [{"formula": "Sr2CuO3", "space_group": "Immm", "share_of_atoms": 0.692, "formation_energy_eV_per_atom": -2.317, "structure_is_from": "the Materials Project"}, {"formula": "SrO2", "space_group": "C2/c", "share_of_atoms": 0.173, "formation_energy_eV_per_atom": -2.097, "structure_is_from": "OQMD"}, {"formula": "SrCu2O4", "space_group": "I4_1/a", "share_of_atoms": 0.135, "formation_energy_eV_per_atom": -1.467, "structure_is_by_analogy": true}], "energy_above_that_mixture_meV_per_atom": -33}, "structure": {"cell": {"a": 6.711, "b": 5.449, "c": 10.74, "beta": 113.7}, "sites": [["Sr", "4e", 0.2876, 0.2247, 0.2051], ["Sr", "4e", 0.2876, 0.7339, 0.4397], ["Cu", "4e", 0.0006, 0.2437, 0.3831], ["O", "2a", 0, 0, 0], ["O", "4e", 0.0007, 0.5066, 0.7749], ["O", "4e", 0.3081, 0.7277, 0.1892], ["O", "4e", 0.3092, 0.2361, 0.4646]], "relaxed_in": "r²SCAN", "before_relaxation": {"source": "a calculated one from the Materials Project", "space_group": "P2_1/c", "cell": {"a": 6.727, "b": 5.449, "c": 10.75, "beta": 113.68}, "sites": [["Sr", "4e", 0.2876, 0.2245, 0.2048], ["Sr", "4e", 0.2875, 0.7341, 0.4399], ["Cu", "4e", 0.0007, 0.2434, 0.3827], ["O", "2a", 0, 0, 0], ["O", "4e", 0.0008, 0.5075, 0.7741], ["O", "4e", 0.308, 0.7264, 0.1894], ["O", "4e", 0.3095, 0.2349, 0.4644]]}}, "notes_on_the_results": {"notes": ["Through its 8 O, each Sr shares faces with 4 Sr and 2 Cu, edges with 5 Sr and 2 Cu, and corners with 7 Sr and 1 Cu. Through its 5 O, Cu shares faces with 4 Sr, edges with 4 Sr, and corners with 2 Sr and 3 Cu (Cu–O–Cu 169 to 180°).", "The SrO₂ in the mixture lies 9 meV per atom below a measured form, which is in space group I4/mmm (COD 1010114).", "No lower state came from starting with parallel or opposed spins.", "The band gap is indirect, from Γ to a point near k = (0.03, 0.37, −0.07). The least direct gap lies at Γ. Here k is in the reciprocal axes of the conventional cell."]}, "run_times": {"relaxation_and_ground_state": ["The learned potential PET-MAD, first guess at the structure, which DFT may not use (26 atoms): 12 s on 4 vCPUs (Intel Xeon).", "r²SCAN single point, 4 runs (26 atoms): from 9 s (18 k-points, light settings) to 41 s (120 k-points) on 4 vCPUs, summing to 1.7 min.", "r²SCAN relaxation (26 atoms, 36 k-points, 6 steps): 18 s on 4 vCPUs (AMD EPYC 9R05).", "r²SCAN single point with band energies (26 atoms, 36 k-points, bands at 85 k-points): 3 s on one H100 GPU.", "r²SCAN single point with band energies (26 atoms, 36 k-points, bands at 15 k-points): 20 s on 4 vCPUs (Intel Xeon 6975P-C).", "Together these used 10 vCPU-minutes and 3 s of an H100."]}}